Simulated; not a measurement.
{"formula": "AgBi5Se8", "space_group": "F-43m", "property": "band gap", "method": {"name": "HSE06, without phonons or spin–orbit coupling, but for the values that name the coupling", "program": "dft", "known_error": "In our tests on 56 compounds of Tl, Pb or Bi, HSE06 without spin–orbit coupling missed the measured gap by 0.5 eV on average, and was usually too wide."}, "notes": ["HSE06's band edges were sought on its k-mesh, at points where the ground state's bands lie at or near their edges, and where its own levels pointed to a narrower gap. So a place that symmetry doesn't fix is usually taken from those bands, and is only rough.", "The change that spin–orbit coupling makes to the gap is from HSE06 made self-consistent with it.", "In our tests on 16 gaps under 4 eV, HSE06 with the coupling was 0.2 eV narrower than measured on average, and it can be 1 eV narrower in an ionic crystal.", "Coordinates of k are in the reciprocal axes of the conventional cell."], "structure": {"cell": {"a": 12.026}, "sites": [["Ag", "4a", 0, 0, 0], ["Bi", "4c", 0.25, 0.25, 0.25], ["Bi", "16e", 0.6299, 0.6299, 0.6299], ["Se", "16e", 0.3832, 0.3832, 0.3832], ["Se", "16e", 0.8711, 0.8711, 0.8711]], "relaxed_in": "r²SCAN+rVV10", "starting_structure": "a calculated one from the Alexandria database"}, "values": {"band_gap_eV": 1.61, "gap_type": "indirect", "valence_top_at": "near k = (0.63, 0.6, 0)", "conduction_bottom_at": "L", "least_direct_gap_eV": 1.8, "least_direct_gap_at": "near k = (0.42, 0.42, 0.42)", "band_gap_with_spin_orbit_eV": 1.08, "least_direct_gap_with_spin_orbit_eV": 1.17}, "ground_state": {"method": "r²SCAN+rVV10", "program": "dft", "energy_above_hull_meV_per_atom": 69, "band_gap_eV": 1.34, "band_gap_with_spin_orbit_eV": 0.93, "magnetic_order": "none"}, "notes_on_the_results": {"notes": ["At their nearest, the two edges' k-points lie 0.28 Å⁻¹ apart."]}, "run_times": {"this_property": ["HSE06 single point with band energies (14 atoms, 4×4×4 k-mesh, bands at 3 k-points): 2.0 min on 16 vCPUs (AMD EPYC).", "HSE06 single point with band energies (14 atoms, 2×2×2 k-mesh, bands at 3 k-points): 22 s on 16 vCPUs (AMD EPYC).", "HSE06+SOC single point with band energies (14 atoms, 2×2×2 k-mesh, bands at 3 k-points): 77 s on 32 vCPUs (AMD EPYC).", "Together these used 80 vCPU-minutes."]}}